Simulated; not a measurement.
{"formula": "Sr3Mn2FeO9", "space_group": "P-3m1", "property": "lattice thermal conductivity", "of": {"temperature_K": 600}, "method": {"name": "the phonons' Boltzmann equation with three-phonon, four-phonon and isotope scattering but none by electrons or spins, and wave-like tunnelling between branches, on forces from r²SCAN+U", "program": "The DFT code, phono3py 4.13 and FourPhonon 1.3, with our own scripts for the force constants", "known_error": "In our test on six metals, against the lattice's part in published calculations that have the electrons' scattering, three came within 15% and three were about 2 to 4 times too high, and four carbides and nitrides that we checked for their high values were 4 to 9 times too high."}, "notes": ["The crystal is taken as perfectly ordered, and any mixing of its elements on one kind of site, as in a solid solution, would usually lower the conductivity, and greatly if their masses differ widely.", "The conductivity is a mean over directions, for the perfect lattice as it is at 0 K, whether or not that survives to this temperature.", "The force constants were fitted to the forces in 84 randomly displaced supercells, without the long-range forces of Born charges, which need a gap.", "The forces are those of the ferromagnetic state that was calculated, at 0 K. Heat that the spins carry is left out, and so is their scattering of phonons. That scattering would lower the lattice's part, above all where the spins are disordered.", "The strongest bonds set the cubic forces' share, which says little of a loosely held atom.", "The carriers' medians are weighted by the heat that each mode carries, and that of the free path needn't be the product of the other two. These medians follow whichever modes still carry the heat, so more scattering can raise them.", "Branches are counted from the lowest at each wavevector.", "The phonons' mesh has 567 wavevectors, and a listed mode's share of the heat is that of all its equivalent wavevectors together. The modes nearest Γ also stand for the longer waves that the mesh misses, so their shares, and those of the lowest frequencies, depend on the mesh. The four-phonon rates are sampled at random, so the lifetime and share of a mode that is scattered mostly that way can be far off.", "Tunnelling between branches is in the conductivity, and is left out of the shares of the heat and of the medians.", "An element's sites are numbered in the order in which the structure lists them.", "The heat capacity and the diffusivity too are the vibrations' alone.", "The supercells' electrons are smeared by 0.2 eV, which weakens any anomaly that comes from the Fermi surface.", "Wavevectors q are in the reciprocal axes of the conventional cell.", "The remaining notes are on the crystal's structure and ground state.", "r²SCAN+U can choose the wrong magnetic order, or give one to a crystal that really has none."], "caution": "Some of these results are doubtful; see the notes after them.", "values": {"conductivity_W_per_m_K": 3.1, "conductivity_by_axis_W_per_m_K": {"a": 3.2, "b": 3.2, "c": 3.0}, "isotopically_pure_conductivity_W_per_m_K": 3.1, "conductivity_in_100_nm_grains_W_per_m_K": 2.8, "conductivity_by_axis_within_one_100_nm_grain_W_per_m_K": {"a": 2.9, "b": 2.9, "c": 2.6}, "frequency_below_which_heat_is_carried_in_100_nm_grains_cm-1": {"50%": 100, "90%": 347}, "percent_of_heat_by_the_lowest_three_branches_in_100_nm_grains": 56, "lattice_thermal_diffusivity_mm2_per_s": 0.91, "isochoric_heat_capacity_MJ_per_m3_K": 3.43, "heat_carriers": {"median_free_path_nm": 6.7, "median_speed_km_per_s": 3.5, "median_lifetime_ps": 2.2, "percent_of_heat_capacity_that_carries_half_the_heat": 1.1}, "frequency_below_which_heat_is_carried_cm-1": {"50%": 90, "90%": 326}, "percent_of_heat_by_frequency_cm-1": {"0 to 50": 16, "50 to 100": 40, "100 to 150": 12, "150 to 200": 10, "200 to 250": 8, "250 to 300": 3, "300 to 350": 3, "350 to 400": 4, "over 400": 5}, "percent_of_heat_by_branch": {"1": 18, "2": 22, "3": 22, "4": 1, "5": 1, "6": 1, "7 to 45": 35}, "modes_that_carry_the_most_heat": [{"branch": 3, "at": "q = (1/9, 0, 0)", "equivalent_wavevectors": 6, "frequency_cm-1": 56, "speed_km_per_s": 6.7, "lifetime_ps": 8.3, "percent_of_heat": 7.4}, {"branch": 2, "at": "q = (1/9, 0, 0)", "equivalent_wavevectors": 6, "frequency_cm-1": 33, "speed_km_per_s": 4.1, "lifetime_ps": 9.8, "percent_of_heat": 3.4}, {"branch": 3, "at": "q = (0, 0, 1/7)", "equivalent_wavevectors": 2, "frequency_cm-1": 51, "speed_km_per_s": 6.8, "lifetime_ps": 11, "percent_of_heat": 3.3}, {"branch": 3, "at": "q = (1/9, 0, 1/7)", "equivalent_wavevectors": 6, "frequency_cm-1": 73, "speed_km_per_s": 6.0, "lifetime_ps": 4.8, "percent_of_heat": 3.0}, {"branch": 2, "at": "q = (0, 1/9, 1/7)", "equivalent_wavevectors": 6, "frequency_cm-1": 45, "speed_km_per_s": 4.0, "lifetime_ps": 9.8, "percent_of_heat": 2.7}, {"branch": 1, "at": "q = (0, 1/9, 1/7)", "equivalent_wavevectors": 6, "frequency_cm-1": 45, "speed_km_per_s": 4.0, "lifetime_ps": 9.2, "percent_of_heat": 2.5}, {"branch": 3, "at": "q = (0, 1/9, 1/7)", "equivalent_wavevectors": 6, "frequency_cm-1": 71, "speed_km_per_s": 5.9, "lifetime_ps": 3.9, "percent_of_heat": 2.4}, {"branch": 2, "at": "q = (1/9, 0, 1/7)", "equivalent_wavevectors": 6, "frequency_cm-1": 46, "speed_km_per_s": 4.1, "lifetime_ps": 8.4, "percent_of_heat": 2.4}], "heat_capacity_weighted_anharmonic_linewidth_percent_of_frequency": 6.0, "cubic_forces_at_classical_thermal_displacements_percent_of_harmonic": 25, "four_phonon_percent_of_heat_carrying_phonons_scattering": 17, "tunnelling_percent_of_conductivity": 26}, "structure": {"cell": {"a": 5.448, "c": 6.678}, "sites": [["Sr", "1a", 0, 0, 0], ["Sr", "2d", "1/3", "2/3", 0.332], ["Mn", "2d", "1/3", "2/3", 0.8326], ["Fe", "1b", 0, 0, 0.5], ["O", "3e", 0.5, 0, 0], ["O", "6i", 0.1706, 0.8294, 0.6716]], "relaxed_in": "r²SCAN+U (U = 1.7 eV on Mn and 2.5 eV on Fe)", "starting_structure": "a calculated one from the Alexandria database"}, "ground_state": {"method": "r²SCAN+U", "program": "dft", "energy_above_hull_meV_per_atom": 29, "magnetic_order": "ferromagnetic"}, "notes_on_the_results": {"notes": ["In r²SCAN+U the crystal has no gap, or one of under 0.1 eV. Heat that electrons carry, which is most of a good metal's, is left out, and so is their scattering of phonons. In our test, InAs, InSb and black phosphorus, whose calculated gaps are under 0.1 eV, came within 13% of their measured conductivities. Cu, TiC and θ-TaN came within 15% of the lattice's part in published calculations that have that scattering, but W was 4 times as high. Al was about 2 to 3.5 times as high as published even without it. TiN, HfN, TaC and NbC, which were checked for their high values, were 4 to 9 times as high as published lattice parts.", "The conductivity would be 18% higher without four-phonon scattering, and unchanged in the relaxation-time approximation.", "Our own correction for the longest sound waves, which phono3py's mesh samples poorly, gives 10% of the conductivity.", "The grains' walls are taken to scatter every phonon. The conductivity in grains includes 0.83 W/(m K) of tunnelling, which was calculated again with the walls' scattering added to the modes' widths. The values by axis within one grain include tunnelling.", "Tunnelling isn't calculated again for the mean values without four-phonon scattering and with one isotope of each element, but is held at 0.83 W/(m K).", "By the fitted force constants, the lowest optical mode at Γ is 131 cm⁻¹, moving the atoms mostly along c, with 95% of its kinetic energy on Sr (57% on Sr1 and 38% on Sr2); and the lowest mode of the waves that double the cell, at A, is 89 cm⁻¹, moving the atoms mostly perpendicular to c, with 60% of its kinetic energy on Sr (41% on Sr1 and 19% on Sr2), 27% on O (23% on O1) and 13% on Mn. A mode can be low because its atoms are heavy, so these shares needn't show which atom is held most loosely.", "At 600 K its phonons are strongly damped. Heat then also shifts their frequencies, which is left out, and can change the value by a third or more.", "A separate calculation of its harmonic spectrum, by frozen waves, found no imaginary mode at its own wavevectors.", "The remaining notes are on the crystal's structure and ground state.", "The ground state's Fermi level lies about 0.4 eV below a gap of about 0.7 eV, with 1 hole between them for every 15 atoms.", "The crystal comes out as a metal with its U, which suits insulators: a U favours moments, and an order of charges or orbitals that would open a gap can be missed."]}, "run_times": {"this_property": ["Drawing of randomly displaced supercells: 2 s on 4 vCPUs (Intel Xeon).", "r²SCAN+U single point, 88 runs (spin-polarised): from 32 s (45 atoms, 3×3×3 k-mesh) to 3.0 min (75 atoms, 48 k-points) on 16 vCPUs, summing to 1.8 h.", "phono3py and FourPhonon, phonon Boltzmann transport with three-phonon scattering and randomly sampled four-phonon processes, after a fit of force constants to given forces (15 atoms, 567 three-phonon q-points): 4.1 min on 16 vCPUs (AMD EPYC).", "Together these used 30 vCPU-hours."]}}